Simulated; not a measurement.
{"property": "migration barrier of a dopant or an impurity", "host": "In2O3", "host_structure": "bixbyite", "guest": "K", "defect": "interstitial K", "charge": 1, "unpaired_electrons": 0, "choice_of_charge": "Only this charge was tried. It needn't be the stable one at a given Fermi level.", "definition": "The highest point of the lowest path that was found on which the guest can travel without end in at least one direction, counted from the defect's lowest form (a form is a relaxed local minimum), at a fixed charge and spin. As for diffusion in equilibrium, the path needn't pass through that form, though a guest that starts there has to get out of it first. The guest may take a host atom's site while that atom stays beside it (within 3.3 Å for the lowest form, unless the path has a lower one, and about 4.7 Å on the way, or 0.3 Å more in the larger cell). It leaves out the energy to form the defect, and any trapping at others.", "method": "Plane-wave PAW DFT in our DFT code, on the host's r²SCAN lattice, with the supercell fixed and all atoms free. Forms were relaxed from many starts and joined by climbing-image elastic bands, in r²SCAN at 420 eV, in 80 sites with one mean-value k-point. The search then went on from its low forms and hops in 320 sites with one mean-value k-point. In all it took 95 relaxations and 40 bands in r²SCAN. r²SCAN's barrier is from single points on the deciding structures, at 520 eV with 2×2×2 k-points. HSE06's adds to each of those the change from r²SCAN to HSE06 in the 80-site cell, where both relaxed the forms and the bands. HSE06 had no search of its own. The barrier has no spin polarisation. Single points at 420 eV, with the searches' k-points, then tested the lowest form and the highest saddle against r²SCAN's triplet and, if that lay under 2.5 eV above, against a start with opposite spins. Warnings about magnetism can come from those. A charged cell has a uniform background, and no correction, which would nearly cancel in a barrier. There is no zero-point, thermal, spin–orbit or added dispersion term.", "known_errors": "Against measured barriers of interstitials, r²SCAN missed 13 in covalent semiconductors, mostly silicon, by 0.11 eV on average (at worst 0.75 too low); 5 of H, Li and He in TiO₂, SnO₂ and In₂O₃ by 0.42 eV on average (at worst 1.15 too low); and 10 loosely measured ones, most in nitrides, by 0.43 eV on average (at worst 1.15 too low). HSE06 did about as well. None was of a halogen or in HfO₂, ZrO₂ or Al₂O₃, and a measured barrier can include trapping or be along a harder direction. The search can miss a lower form or path. A second one, with other random starts and twice the effort, moved 3 of 97 barriers by over 0.1 eV. VASP, on the same structures, came within 0.02 eV of 18 r²SCAN barriers of closed-shell defects in hosts with a gap, on average, and 0.11 at worst.", "migration_barrier_eV": {"r2SCAN": 1.91, "HSE06": 1.9}, "r2SCAN_barrier_is_for_travel": "in all three dimensions", "directions": {"about": "These are r²SCAN's as relaxed, and those by extent count from form A. Directions and planes are in the conventional cell, and stand for their equivalents, which together may span more dimensions than one path does. All but the lowest had a lighter search, and so are upper bounds.", "r2SCAN_barriers_by_extent_of_travel_eV": {"in all three dimensions": 1.91}}, "path": {"about": "Structures and energies here are r²SCAN's as relaxed, before the final single points, and energies count from form A. A letter stands for all of a form's copies by symmetry, and a hop may be taken either way. Up to five of the lowest forms are listed, with those on the path. Other atoms than those named may lie well off their sites.", "forms": {"A": {"r2SCAN_energy_eV": 0.0, "is": "K between the sites. Nearest to the guest are 3 O at 2.40 to 2.41 Å, 3 O at 2.63 Å, 3 In at 2.68 Å and 1 In at 3.00 Å."}, "B": {"r2SCAN_energy_eV": 0.03, "is": "K between the sites, with a displaced In atom 3.0 Å from it. Nearest to the guest are 3 O at 2.40 Å, 3 O at 2.96 to 2.97 Å and 1 In at 2.97 Å."}, "C": {"r2SCAN_energy_eV": 0.85, "is": "K 0.9 Å from a site of In, with a displaced In atom 2.8 Å from it. Nearest to the guest are 5 O at 2.31 to 2.65 Å and 1 In at 2.81 Å."}}, "hops": [{"hop": 1, "between": ["A", "A"], "largest_moves": "K by 3.7 Å", "r2SCAN_energies_along_it_eV": [0.0, 0.18, 0.48, 1.16, 1.67, 1.91, 1.78, 1.18, 0.5, 0.11, 0.0], "is_the_highest": true}], "a_sequence_of_hops_that_repeats": [1], "at_the_highest_saddle": "Nearest to the guest are 4 O at 2.17 to 2.33 Å, 2 O at 2.58 Å and 1 In at 2.61 Å."}, "r2SCAN_as_relaxed_by_sites_in_the_supercell_eV": {"80": 1.9, "320": 1.91, "80, for the larger cell's form and saddle": 1.86}, "structures": {"about": "The cells are the host's r²SCAN ones. The atoms are those within 4.5 Å of the guest, in Å from it, as r²SCAN relaxed them. The saddle needn't lie beside the lowest form.", "space_group": "Ia-3 (206)", "conventional_cell_ang": [[10.157, 0.0, 0.0], [0.0, 10.157, 0.0], [0.0, 0.0, 10.157]], "supercell_ang": [[-10.157, 10.157, 10.157], [10.157, -10.157, 10.157], [10.157, 10.157, -10.157]], "lowest_form": ["K 0.00 0.00 0.00", "O 2.20 -0.95 0.20", "O -0.95 -0.20 -2.20", "O -0.21 2.20 0.95", "O -0.21 -2.60 0.29", "O -0.29 -0.21 2.60", "O -2.60 -0.29 0.21", "In 1.17 -2.03 -1.29", "In 1.29 1.18 2.03", "In -2.03 1.29 -1.18", "In -1.73 -1.73 1.73", "O 2.43 1.98 0.34", "O 1.98 -0.34 -2.44", "O -0.34 2.44 -1.98", "In 3.43 0.49 -0.86", "In 0.49 0.86 -3.43", "In 0.85 3.43 -0.49", "O 2.48 -0.23 3.10", "O -0.23 -3.10 -2.48", "O -3.10 2.48 0.23", "In 3.49 -1.66 1.68", "In -1.66 -1.68 -3.49", "In -1.68 3.49 1.66", "In 0.90 -1.63 3.84", "In -1.64 -3.84 -0.90", "In -3.84 0.90 1.63", "O -0.67 -2.99 3.08", "O -2.99 -3.08 0.67", "O -3.08 -0.67 2.99"], "highest_saddle": ["K 0.00 0.00 0.00", "O -1.36 -0.93 1.41", "O 1.36 0.93 1.41", "O -1.21 1.54 -1.27", "O 1.21 -1.54 -1.27", "O 1.56 1.34 -1.55", "O -1.56 -1.34 -1.55", "In 0.00 0.00 -2.61", "In -2.77 -0.08 -0.19", "In 2.77 0.08 -0.19", "In 0.34 2.76 -0.29", "In -0.34 -2.76 -0.29", "In 0.00 0.00 2.92", "O -1.20 3.66 0.79", "O 1.20 -3.66 0.79", "O -3.54 1.33 1.24", "O 3.54 -1.33 1.24", "O -1.59 1.36 3.53", "O 1.59 -1.36 3.53", "In -2.58 -2.24 2.43", "In 2.58 2.24 2.43", "O -1.57 -3.74 1.21", "O 1.57 3.74 1.21", "O -1.15 0.99 -4.00", "O 1.15 -0.99 -4.00", "O -3.98 -1.48 0.83", "O 3.98 1.48 0.83", "In -2.58 2.23 -2.75", "In 2.58 -2.23 -2.75", "O 4.01 -0.98 -1.54", "O -4.01 0.98 -1.54", "O -1.20 -1.44 4.07", "O 1.20 1.44 4.07"]}, "warnings_in_any_run_including_those_set_aside": {"cutoff_below_recommended": "The cutoff of 420 eV is below the recommended 500 eV.", "neb_end_point": "The last end point is at least 0.678 eV higher than another geometry on the same side of the energy maximum, so the barrier from this end point is underestimated.", "lost_moment": "An atom or the cell lost its initial magnetic moment."}, "run_times": ["a first look at one charge, with several r²SCAN relaxations side by side, in our DFT code (81 atoms): 193 s on 16 vCPUs (AMD EPYC).", "a stretch of the search, which is many r²SCAN relaxations and elastic bands, in our DFT code (81 atoms): 3,732 s on 16 vCPUs (AMD EPYC).", "r²SCAN single point, in our DFT code, 2 runs (81 atoms): 18 to 23 s each on 16 vCPUs (AMD EPYC).", "a stretch of the search, which is many r²SCAN relaxations and elastic bands, in our DFT code (321 atoms): 3,836 s on 32 vCPUs (AMD EPYC).", "r²SCAN single point, at the higher cutoff and on the finer mesh, in our DFT code, 4 runs (321 atoms): 622 to 790 s each on 16 vCPUs (AMD EPYC).", "relaxations in r²SCAN and then in HSE06, in our DFT code, 2 runs (81 atoms): 77 to 96 s each on 16 vCPUs (AMD EPYC).", "elastic bands in r²SCAN and then in HSE06, with their ends' relaxations, in our DFT code, 2 runs (81 atoms): 512 to 553 s each on 16 vCPUs (AMD EPYC).", "HSE06 single point, in our DFT code (81 atoms): 62 s on 16 vCPUs (AMD EPYC).", "r²SCAN single points that test a closed shell against spin-polarised states, in our DFT code (321 atoms): 540 s on 32 vCPUs (AMD EPYC).", "r²SCAN single points that test a closed shell against spin-polarised states, in our DFT code, 2 runs (81 atoms): 54 to 58 s each on 16 vCPUs (AMD EPYC)."]}